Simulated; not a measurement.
{"formula": "In4Ti3Br12", "space_group": "Cm", "property": "a calculation that gave no result", "of": {"calculation": "a slab", "settings": {"faces": 3, "most_electrons": 3000, "hybrid_electrons": 1650, "states": true, "thickness": 12, "hybrid": true}, "face": "(1 1 0)", "cut": "2 of 2"}, "method": {"name": "a slab, for the crystal as relaxed in r²SCAN+U+rVV10 (U = 1.4 eV on Ti)", "program": "dft"}, "notes": ["The remaining notes are on the crystal's structure and ground state.", "In our tests on five chlorides and bromides, the gap in r²SCAN with a U was up to 1.5 eV too narrow.", "r²SCAN+U+rVV10 can choose the wrong magnetic order, or give one to a crystal that really has none.", "With a U, an order of the d orbitals can distort a crystal far more than it really does."], "caution": "Some of these results are doubtful; see the notes after them.", "structure": {"cell": {"a": 12.755, "b": 7.373, "c": 13.015, "beta": 107.67}, "sites": [["In", "2a", 0, 0, 0], ["In", "2a", 0.1678, 0, 0.592], ["In", "2a", 0.3661, 0, 0.2168], ["In", "2a", 0.5978, 0, 0.8242], ["Ti", "2a", 0.6683, 0, 0.1543], ["Ti", "2a", 0.7545, 0, 0.4025], ["Ti", "2a", 0.8483, 0, 0.6638], ["Br", "2a", 0.0516, 0, 0.7786], ["Br", "2a", 0.4691, 0, 0.0314], ["Br", "2a", 0.6409, 0, 0.5419], ["Br", "2a", 0.8754, 0, 0.2713], ["Br", "4b", 0.128, 0.2511, 0.2809], ["Br", "4b", 0.2121, 0.2516, 0.0292], ["Br", "4b", 0.3056, 0.252, 0.7807], ["Br", "4b", 0.3851, 0.2557, 0.5334]], "relaxed_in": "r²SCAN+U+rVV10 (U = 1.4 eV on Ti)", "starting_structure": "a calculated one from the Materials Cloud three-dimensional crystals database, as copied in the data set Massive Atomic Diversity"}, "ground_state": {"method": "r²SCAN+U+rVV10", "program": "dft", "energy_above_hull_meV_per_atom": 3, "magnetic_order": "antiferromagnetic", "kind_of_order_is_decided_in_this_method": false}, "notes_on_the_results": {"notes": ["Those differ slightly, which adds to the error of any difference between the runs, and can by itself fail a check.", "The slab of (1 1 0) gave no values. A run needed more time or memory than it was given.", "The remaining notes are on the crystal's structure and ground state.", "The crystal's relaxation began in space group R-3m with 19 atoms in the primitive cell, and didn't keep that symmetry.", "The magnetic order is undecided, since the lowest states are too close to rank with confidence.", "The gap depends on the order: in r²SCAN+U+rVV10 and on the same k-points, another state, with a net moment of 2.0 μB per formula unit, has a gap that is 0.12 eV narrower."]}, "run_times": {"this_calculation": ["The learned potential PET-OMat, first guess at the structure, which DFT may not use (38 atoms): 20 s on 4 vCPUs (AMD EPYC).", "The learned potential PET-OMat, screening and relaxations of candidate slabs, 5 runs: from 2.5 min (at most 96 atoms, 1 face) to 11 min (at most 200 atoms, 7 faces) on 16 vCPUs, summing to 24 min.", "r²SCAN+U+rVV10 single point, 5 runs (spin-polarised, cell with vacuum): from 5.6 min (114 atoms, 4 k-points) to 54 min (114 atoms, 24 k-points) on 32 vCPUs (AMD EPYC), summing to 97 min.", "r²SCAN+U+rVV10 single point, 8 runs (spin-polarised): from 19 s (38 atoms, 12 k-points) to 9.7 min (76 atoms, 6 k-points, cell with vacuum) on 16 vCPUs (AMD EPYC), summing to 25 min.", "r²SCAN+U+rVV10 single point, out of memory, 2 runs (114 atoms, spin-polarised, cell with vacuum): 40 s (4 k-points) and 65 s (24 k-points) on 32 vCPUs.", "r²SCAN+U+rVV10 single point, 2 runs (114 atoms, 3 k-points, spin-polarised, cell with vacuum): 24 to 31 min each on 32 vCPUs (AMD EPYC).", "r²SCAN+U+rVV10 single point with band energies (38 atoms, 9 k-points, bands at 1 k-point, spin-polarised): 21 s on 16 vCPUs (AMD EPYC).", "HSE06 single point with band energies (38 atoms, 9 k-points, bands at 2 k-points, spin-polarised): 96 s on 32 vCPUs (AMD EPYC).", "Together these used 96 vCPU-hours."]}}